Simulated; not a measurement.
{"guest": "F", "face": "Ru(10-10)", "about": "F on the face and between the atoms under it. That bears on whether it gathers at the face of a growing film of Ru, or is buried in it.", "coverage": "7 F atoms in the cell, or 10.1 on each nm². One goes under the face while the others stay on their sites.", "method": "Plane-wave PAW DFT in VASP 6.6.1, with its usual datasets at 450 eV. rev-vdW-DF2 made the structures, from the proposals of the learned potential PET-MAD. RPBE, BEEF-vdW and r²SCAN+rVV10 are single points on those, with all lengths scaled to each one's own lattice. The face is an ideal one, in a small cell with no other defect, and energies are electronic unless they say otherwise. The slab is Ru60, 10.0 Å thick with its lowest 18 atoms held, in a cell of 0.69 nm² by 23.7 Å. Its k-mesh is 3×3 for structures and 4×4 shifted for energies, which are extrapolated from a Gaussian smearing of 0.2 eV, and have a dipole correction. The slab's runs have no spin, and each state was tested for a magnet from one start in rev-vdW-DF2. Against rev-vdW-DF2's, lengths are +0.9% in RPBE, +0.8% in BEEF-vdW, -0.3% in r²SCAN+rVV10. A depth is measured from the surface that a ball of radius 4 Å traces as it rolls over the film's nuclei. An atom is on the face where that is negative, shallow down to 2.15 Å, and deep from there to 4.3 Å.", "search": "PET-MAD relaxed 64 layers on the lone atom's sites, and DFT 3 of them. The layer is the lowest whose atoms all stay apart and on the face. The atom that goes under is PET-MAD's most weakly bound, among those whose removal moves no other by over 0.9 Å, if there are any. PET-MAD relaxed 368 starts of that atom, on the face and under it, and found 32 minima that leave the other atoms on their sites. DFT relaxed the lowest few of each zone, and also started in up to three shallow holes where PET-MAD has no minimum. A zone's state is the lowest that ended there. Any structure in which whole planes of the film had slid was set aside, even if lower, since these values are for the unfaulted film. PET-MAD then tried 96 bands between near minima, and 48 pushes of the atom. A top is the highest saddle that DFT converged on the lowest route that was found between two states, and was followed down on both sides. A route may begin at any site on the face whose depth is less than −0.8 Å, since moves along the face are taken to be easier. A lower state or route may exist, and a hop this near the face needn't have the bulk's barrier. Last, as a test, each buried state with a film atom over 0.6 Å off its clean site was shaken at random, by about 0.08 Å an atom, and relaxed again. One such shake can miss an unstable state.", "known_errors": ["Our check against measurements, mostly quoted ones, had only lone atoms in pure metals, with no halogen and only two on a lattice site. It added the interstitials' zero-point energies. For the deepest H's energy against the enthalpy of solution in the bulk, in 14 cases (H), rev-vdW-DF2 was off by a mean 0.11 eV (24% of their mean size), and by 21% in the changes between them, which met our mark. The first figure is 42% in RPBE, 52% in BEEF-vdW and 23% in r²SCAN+rVV10. For the face's state against the deepest, beside the enthalpy of segregation, in 15 cases (C, S, Si and H), rev-vdW-DF2 was off by a mean 0.29 eV (23% of their mean size), and by 56% in the changes between them, which missed our mark. The first figure is 25% in RPBE, 25% in BEEF-vdW and 30% in r²SCAN+rVV10. Those on a lattice site were off by 0.70 eV (50%) and 0.75 eV (79%), against measurements that we had marked beforehand as weak.", "For the barriers against measured ones, most of which are of diffusion in the bulk and were set beside the inner hop's, in 15 cases (C, H, N and O), rev-vdW-DF2 was off by a mean 0.24 eV (18% of their mean size), and by 34% in the changes between them, which missed our mark. The first figure is 17% in RPBE, 19% in BEEF-vdW and 19% in r²SCAN+rVV10.", "In random samples, the differences between a case's states and tops moved by a mean 0.01 eV (1% of their mean size) and at most 0.10 eV, in 174 cases, with two more k-points each way in rev-vdW-DF2. Lone atoms' formation energies then moved by a mean 0.01 eV (1% of their mean size) and at most 0.14 eV, in 171 cases. The Bader charges' grid wasn't tested.", "Our DFT code, a second code with its own datasets, differed on the energies between states and tops by a mean 0.02 eV (1% of their mean size) and at most 0.14 eV, in 122 cases, and in r²SCAN+rVV10 by a mean 0.02 eV (1% of their mean size) and at most 0.15 eV, in 122 cases. It didn't repeat the formation energies.", "On lattice sites, a larger slab moved those differences in rev-vdW-DF2 by a mean 0.11 eV (13% of their mean size) and at most 0.53 eV, in 18 cases, and the formation energies by a mean 0.09 eV (5% of their mean size) and at most 0.59 eV, in 20 cases.", "Between the atoms, a larger slab moved those differences in rev-vdW-DF2 by a mean 0.08 eV (4% of their mean size) and at most 0.37 eV, in 9 cases, and the formation energies by a mean 0.05 eV (4% of their mean size) and at most 0.20 eV, in 9 cases.", "With three times the starts, on the same potential, 1 of 119 states and 1 of 15 tops were new or over 0.05 eV lower."], "states": {"on the face": {"mean_formation_energy_eV": {"from": "HF less ½ H2, in the gas", "rev-vdW-DF2": -0.42, "RPBE": -0.09, "BEEF-vdW": -0.33, "r²SCAN+rVV10": -0.58, "range": "0.49 eV, 138% of their mean size", "signs": "agree"}, "in_rev-vdW-DF2": {"depth_Å": -1.88, "height_over_the_clean_face's_outermost_atoms_Å": 1.29, "nearest_neighbours_Å": {"Ru": [2.11, 2.12]}, "nearest_other_guest_Å": 2.73, "bader_charge_e": -0.58, "largest_move_of_a_film_atom_Å": 0.17, "strain_energy_of_the_film_without_its_guests_on_the_structures_mesh_eV": 0.52, "wavenumbers_cm-1": "146 214 405", "it_and_its_neighbours_Å": "F 0.00 0.00 1.29; Ru 0.47 -0.57 -0.69; Ru -0.87 1.53 0.11; F 3.09 1.27 1.71; F 3.25 -2.89 1.73; F 0.54 2.86 1.29; F -2.28 1.81 1.64; F 0.40 -2.82 1.63; F -2.32 -1.45 1.30"}}, "shallow": "No minimum was found that leaves the other atoms on their sites. DFT's starts there ended 2 with a further guest on another site, 1 on the face and 2 with one of the film's atoms moved by over 1.5 Å.", "deep": {"energy_over_that_on_the_face_eV": {"rev-vdW-DF2": 5.71, "RPBE": 5.57, "BEEF-vdW": 5.5, "r²SCAN+rVV10": 5.82, "range": "0.32 eV, 6% of their mean size", "signs": "agree"}, "in_rev-vdW-DF2": {"depth_Å": 3.05, "height_over_the_clean_face's_outermost_atoms_Å": -3.44, "nearest_neighbours_Å": {"Ru": [1.97, 2.03, 2.03, 2.33, 2.33]}, "nearest_other_guest_Å": 5.23, "bader_charge_e": -0.69, "largest_move_of_a_film_atom_Å": 0.67, "strain_energy_of_the_film_without_its_guests_on_the_structures_mesh_eV": 3.44, "wavenumbers_cm-1": "273 424 540", "it_and_its_neighbours_Å": "F 0.00 0.00 -3.44; Ru 0.00 -0.72 -1.61; Ru 1.52 -0.54 -4.68; Ru -1.53 -0.53 -4.68; Ru 1.43 1.77 -2.96; Ru -1.45 1.76 -2.95; F 2.67 3.71 1.79; F 2.81 -1.16 1.75; F 0.02 -3.58 1.46; F -2.66 3.39 1.78; F -0.02 -0.45 1.77; F -2.86 0.34 1.66"}}}, "barriers": {"from the face to the deep state": "Unknown, which doesn't show that it's high. The search with the potential found no route."}, "run_times": ["rev-vdW-DF2 single points on a crystal at several volumes in VASP (2 atoms): 370 s on 16 vCPUs (AMD EPYC).", "RPBE single points on a crystal at several volumes in VASP (2 atoms): 45 s on 16 vCPUs (AMD EPYC).", "BEEF-vdW single points on a crystal at several volumes in VASP (2 atoms): 384 s on 16 vCPUs (AMD EPYC).", "r²SCAN+rVV10 single points on a crystal at several volumes in VASP (2 atoms): 132 s on 16 vCPUs (AMD EPYC).", "a search with the learned potential PET-MAD, 7 runs (60 to 67 atoms): 31 to 5,770 s each on 16 vCPUs (AMD EPYC, Intel Xeon).", "rev-vdW-DF2 relaxation of a slab in VASP, with the learned potential PET-MAD choosing the steps, 20 runs (60 to 67 atoms): 1,171 to 14,626 s each on 16 vCPUs (AMD EPYC, Intel Xeon).", "rev-vdW-DF2 single point on a slab in VASP, with Bader's charges by critic2, 6 runs (60 to 67 atoms): 1,138 to 1,615 s each on 16 vCPUs (AMD EPYC, Intel Xeon).", "RPBE, BEEF-vdW and r²SCAN+rVV10 single points on a slab in VASP, 3 runs (60 to 67 atoms): 2,669 to 6,143 s each on 16 vCPUs (AMD EPYC, Intel Xeon).", "rev-vdW-DF2 test for spin in VASP (60 atoms): 1,815 s on 16 vCPUs (AMD EPYC).", "rev-vdW-DF2 test for spin, force constants of a guest, and single point without it in VASP, 2 runs (67 atoms): 5,441 to 5,606 s each on 16 vCPUs (AMD EPYC).", "rev-vdW-DF2 relaxation of a molecule, and its single points in four functionals, in VASP, 2 runs (2 atoms): 132 to 278 s each on 16 vCPUs (AMD EPYC, Intel Xeon)."]}